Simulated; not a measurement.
{"formula": "MgSO3", "space_group": "P2_1/c", "property": "spin–orbit splittings at the band edges", "method": {"name": "r²SCAN with spin–orbit coupling", "program": "dft", "known_error": "In our tests on 11 semiconductors with no atom heavier than tellurium, r²SCAN's split-off energies were typically 5% under the measured ones (in Carrier and Wei, arXiv:cond-mat/0403409), while its gaps are usually too narrow, and its spin splittings have had only one test against measurement (Sakano et al., arXiv:1205.3005)."}, "notes": ["The bands, and so the gap, were made self-consistent with spin–orbit coupling, with no atom moved.", "The crystal has an inversion, which with time reversal keeps every level twofold, so no band's spins are split.", "Coordinates of k are in the reciprocal axes of the conventional cell.", "The remaining notes are on the crystal's structure and ground state.", "The gap in r²SCAN is typically 20 to 30% too narrow, by our tests."], "structure": {"cell": {"a": 4.294, "b": 8.72, "c": 6.426, "beta": 92.55}, "sites": [["Mg", "4e", 0.2281, 0.2251, 0.4652], ["S", "4e", 0.254, 0.5715, 0.2918], ["O", "4e", 0.0925, 0.1144, 0.1841], ["O", "4e", 0.2436, 0.1006, 0.7403], ["O", "4e", 0.3147, 0.652, 0.085]], "relaxed_in": "r²SCAN", "starting_structure": "a calculated one from the Materials Project"}, "values": {"r²SCAN_gap_without_the_coupling_eV": 5.61, "r²SCAN_gap_with_the_coupling_eV": 5.61, "valence_top_at": "zone-boundary point k = (0.5, 0.5, −0.5)", "conduction_bottom_at": "zone-boundary point k = (0.5, 0, 0)", "valence_spin_splitting_meV": 0, "valence_spin_splitting_coefficient_α_eV_Å": 0, "conduction_spin_splitting_meV": 0, "conduction_spin_splitting_coefficient_α_eV_Å": 0}, "ground_state": {"method": "r²SCAN", "program": "dft", "energy_above_hull_meV_per_atom": 106, "magnetic_order": "none"}, "notes_on_the_results": {"notes": ["Without the coupling, neither edge is a threefold level that lies clear of the other bands, so no split-off energy is given.", "The remaining notes are on the crystal's structure and ground state.", "Another structure of this formula, one from the Materials Project in space group R-3, lies 29 meV per atom below the crystal."]}, "run_times": {"this_property": ["r²SCAN+SOC single point with band energies (20 atoms, 54 k-points, with a search for the band edges over many further k-points): 16 s on 16 vCPUs (Intel Xeon)."]}}